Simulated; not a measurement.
{"formula": "AlF3", "space_group": "Cmcm", "property": "point defect", "of": {"defect": "Ge on Al's site", "site": ["Al", "8d", 0.25, 0.25, 0]}, "method": {"name": "r²SCAN supercell at one k-point, searched from several starting structures in PBEsol, relaxed in VASP, given its energies by single points in our DFT code, corrected for its size, and set against HSE06's band edges", "program": "VASP 6.6.1 for the supercells' structures, with our DFT code for their energies, our DFT code for the band edges and the permittivity, and pydefect 0.10.1 for the correction", "known_error": "Twenty donors' levels were 0.15 eV from measured ones on average, but the seven deeper than 0.1 eV were 0.4 off and the worst 1.4; formation energies were 0.5 eV off for Schottky and Frenkel pairs, nearly all in halides, and a like calculation of neutral oxygen vacancies was 0.8 eV off. All those tests but the oxygen vacancies' had VASP's energies for the supercells, and not our DFT code's. The cells weren't relaxed again in our DFT code, which would usually change the energies only slightly. A capture's relaxation and emission peak are more sensitive to that."}, "notes": ["The remaining notes are on the crystal's structure and ground state.", "A real form can lie above another if it is made at high pressure or temperature. DFT can also misrank two forms, as r²SCAN puts rutile above anatase, and hcp Co above bcc.", "The gap of a halide in r²SCAN is typically 25 to 35% too narrow, by our tests."], "caution": "Some of these results are doubtful; see the notes after them.", "structure": {"cell": {"a": 6.927, "b": 11.936, "c": 7.083}, "sites": [["Al", "4a", 0, 0, 0], ["Al", "8d", 0.25, 0.25, 0], ["F", "4c", 0, 0.0274, 0.25], ["F", "8f", 0, 0.2861, 0.0355], ["F", "8g", 0.2223, 0.7269, 0.25], ["F", "16h", 0.1841, 0.1051, 0.5313]], "relaxed_in": "r²SCAN", "starting_structure": "a measured one from the Crystallography Open Database"}, "values": {"host_band_gap_eV": 10.26, "stable_charges": [1, -1], "further_charges_may_be_stable": true, "transition_levels": [{"charges": "+1/-1", "above_valence_band_eV": 6.59, "below_conduction_band_eV": 3.67}], "formation_energy_with_fermi_level_at_valence_band_top_eV": {"+1": -4.68, "0": 1.98, "-1": 8.49}, "formation_energy_with_fermi_level_in_mid_gap_eV": 0.45, "growth_for_these_energies": {"favours_the_defect": "most", "chemical_potentials_from_elements_at_0_K_eV": {"Ge": -0.96, "Al": -6.68}, "in_equilibrium_with": ["solid Ge₃F₈ from the Materials Project", "solid GeF₄ from the Materials Project"]}, "capture_of_a_carrier": {"charge_before": -1, "captures": "hole", "zero_phonon_line_eV": 6.51, "relaxation_energy_eV": 2.31, "mean_phonon_energy_meV": 61, "huang_rhys_factor": null, "classical_barrier_to_nonradiative_capture_eV": null, "emission_peak_if_radiative_eV": 4.2, "emission_width_at_300_K_eV": 0.97}}, "ground_state": {"method": "r²SCAN", "program": "our DFT code", "energy_above_hull_meV_per_atom": 8, "magnetic_order": "none"}, "notes_on_the_results": {"notes": ["Charges from +1 to −1 were calculated, in a supercell of 72 atoms whose images lie 9.9 Å apart. There, at one mean-value k-point, away from Γ, VASP relaxed ten defect structures with PBEsol, and then, with r²SCAN, the best at each charge that the defect held. A relaxation stops, often at its first step in the second functional, once it is predicted to gain under 4 meV more in the first or 8 meV in the second, and that gain is counted. One that runs out of steps may have up to 50 meV left. The size correction (after Kumagai and Oba) uses a static permittivity of 4.1 to 4.3 by axis. Of two sites it is on the one that is lowest at a charge of +1, by 0.01 eV in PBEsol. Its other charges were started only there, and on another site its levels may differ.", "Aligned by the mean electrostatic potential, HSE06's valence-band top lies 1.17 eV below r²SCAN's, and its conduction-band bottom 0.16 eV above r²SCAN's, whose gap is 8.92 eV with the supercell's settings. Unless it is said below, a deep level stays put while those edges move, so its depth changes by that edge's shift.", "The formation energies and levels are from single points in our DFT code with r²SCAN, at the same k-point, on the structures that VASP relaxed: the perfect cell's and the defect's at charges of +1, 0 and −1. The elements' energies are our DFT code's too, as the chemical potentials are. The structures, the spins, the orbitals that decide which states count and the relaxation that follows a capture are VASP's. So are r²SCAN's own gap and band edges above, and the energy by which the perfect crystal traps a carrier, which therefore compares only roughly with the energies here.", "The level (+1/−1) takes more than one electron at once, but there the charge 0 lies 0.08 eV higher, so near that a negative U isn't shown.", "At a charge of +1, it has 6 F at 1.80 Å, where Al had 6 F at 1.80 Å. At a charge of −1, it has 6 F at 2.06 to 2.22 Å, where Al had 6 F at 1.80 Å.", "At a charge of −1 the defect can capture a hole from the valence-band top, which frees 6.51 eV. The atoms then move, and give 2.31 eV to phonons, so the emission peaks at 4.20 eV. Of that relaxation, 0.62 eV is the correction for the cell's size, mostly for the ions' polarisation beyond it. The motion and its forces are only those within the cell. By the forces that set off that motion, the phonons' mean energy is 61 meV. That makes the band 0.88 eV wide at half its height in the cold, and 0.97 eV at 300 K. The classical barrier to capture and the Huang–Rhys factor are too sensitive to the small forces that were left on the initial structure to be given. Any error in HSE06's gap passes into these energies. This capture is at the level (0/−1), 6.51 eV above the valence-band top and 3.75 eV below the conduction-band bottom. That isn't among the levels above, since the state at a charge of 0 misses being stable by 0.08 eV where it comes nearest. In that state, with one unpaired electron and 50% of the atoms' spin on one Ge, it has 6 F at 1.96 Å, where Al had 6 F at 1.80 Å. Stiff modes rule the phonons' mean energy, so a Huang–Rhys factor made from it would be a lower bound. The hole is taken from its band's edge, though by this method it first traps itself in this crystal, by 1.66 eV, which would lower the zero-phonon line by as much. In our tests in GaN, this method's emission peaks were 0.15 to 0.9 eV too low.", "F₂ is taken as no richer than at 1000 K and 1 bar, and all else is at 0 K. With the Fermi level less than 4.68 eV above the valence-band top, or less than 1.77 eV below the conduction-band bottom, its energy is below zero, so it would form until it had pushed the Fermi level back.", "Only the nearest neighbours are listed, so longer bonds may be left out. HSE06 often makes so wide a gap too narrow, by a few tenths of an eV or, in the widest, by over 2 eV, so levels may lie further from one edge or both than is given, and one just inside the true gap may be missed. The edges' error also passes into the formation energies of charged states, and of those with a shallow or localised carrier.", "The remaining notes are on the crystal's structure and ground state.", "The crystal lies 8 meV per atom above another structure of this formula, a measured one (COD 1000467) in space group R-3c."]}, "run_times": {"this_property": ["Our DFT code, r²SCAN single point, 5 runs: from 9 s (24 atoms, 36 k-points) to 68 s (72 atoms, 1 k-point, spin-polarised) on 4 vCPUs, summing to 2.6 min.", "Our DFT code, HSE06 single point with band energies (24 atoms, 3×3×3 k-mesh, bands at 1 k-point): 30 s on 16 vCPUs (AMD EPYC).", "Our DFT code, r²SCAN single point with band energies (24 atoms, 84 k-points, bands at 4 k-points): 16 s on 4 vCPUs (AMD EPYC).", "Our DFT code, r²SCAN DFPT Γ-point phonons, permittivity and Born charges with their ground state (24 atoms, 36 k-points, further k-points of its own for the field's response): 34 s on 16 vCPUs (AMD EPYC).", "pydefect, finite-size charge corrections, 12 runs: 2 to 5 s each on 4 vCPUs (AMD EPYC), summing to 30 s.", "Its runs, timed or not, include those on the perfect crystal, and any on an element, but not those behind its hull of competing phases."]}}